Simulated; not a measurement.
{"formula": "C16H14N4O2S", "space_group": "P-1", "property": "orbital make-up of the electronic states", "method": {"name": "r²SCAN+rVV10, with Löwdin's projections of the states", "program": "our DFT code", "known_error": "In our tests on 61 crystals, our DFT code and VASP agreed within 0.05 eV on a centre and 1 point on a share nine times in ten, but another choice of orbitals often changes a share by 10 to 60% of itself, and typically moves a centre by 0.1 eV, or by 0.3 for an early metal's d and 0.7 for a metal's p."}, "notes": ["Our DFT code projects the states on free atoms' orbitals, made orthogonal by Löwdin's method, and our own script averages over energy, so counts and shares are approximate.", "A shell's centre is the mean energy of the middle 80% of its filled states, over all its element's atoms, and its marks are the means around their 10% and 90% points. Its count includes its share of the bonds, so a formally empty shell has one too.", "Energies are from the valence-band top, and states are counted down to −12 eV. A shell may have gaps between its marks, so its centre is a mean and needn't be a level. Weight in a distant band can pull a mark far out, and the centre too.", "The shares of the highest filled and the lowest empty state are means over any states that are degenerate with them. Those within 0.3 eV can differ, since a flatter band nearby can outweigh that state.", "The rest of the states lies in shells that aren't named, such as most elements' outer s, or in no orbital, as between the atoms.", "The remaining notes are on the crystal's structure and ground state.", "In a crystal of molecules, the gap in r²SCAN+rVV10 was typically 35 to 45% narrower than by G₀W₀ in our tests."], "caution": "Some of these results are doubtful; see the notes after them.", "structure": {"cell": {"a": 6.71, "b": 7.667, "c": 14.021, "alpha": 97.39, "beta": 101.31, "gamma": 98.54}, "sites": [["C", "2i", 0.1147, 0.2066, 0.474], ["C", "2i", 0.1191, 0.8916, 0.1704], ["C", "2i", 0.2008, 0.3486, 0.3333], ["C", "2i", 0.1929, 0.3672, 0.4326], ["C", "2i", 0.2594, 0.5478, 0.0448], ["C", "2i", 0.2734, 0.4955, 0.2936], ["C", "2i", 0.2565, 0.5362, 0.4908], ["C", "2i", 0.2512, 0.5144, 0.8673], ["C", "2i", 0.265, 0.6269, 0.9563], ["C", "2i", 0.2797, 0.6248, 0.1418], ["C", "2i", 0.2582, 0.5848, 0.7817], ["C", "2i", 0.2886, 0.8116, 0.9571], ["C", "2i", 0.2806, 0.7685, 0.7829], ["C", "2i", 0.2965, 0.8813, 0.871], ["C", "2i", 0.3323, 0.6836, 0.4522], ["C", "2i", 0.3437, 0.6627, 0.3537], ["H", "2i", 0.035, 0.8632, 0.5709], ["H", "2i", 0.023, 0.8283, 0.0988], ["H", "2i", 0.0282, 0.8771, 0.2266], ["H", "2i", 0.0994, 0.2417, 0.5497], ["H", "2i", 0.1462, 0.2207, 0.286], ["H", "2i", 0.1727, 0.0318, 0.1683], ["H", "2i", 0.2201, 0.1108, 0.4725], ["H", "2i", 0.2397, 0.372, 0.8664], ["H", "2i", 0.2487, 0.5524, 0.5679], ["H", "2i", 0.2479, 0.4941, 0.7141], ["H", "2i", 0.3034, 0.9026, 0.0249], ["H", "2i", 0.2878, 0.8236, 0.716], ["H", "2i", 0.3163, 1.0249, 0.8732], ["H", "2i", 0.3853, 0.8132, 0.4985], ["O", "2i", 0.3469, 0.1845, 0.7099], ["O", "2i", 0.4208, 1.0064, 0.3508], ["N", "2i", 0.2419, 0.3282, 0.1307], ["N", "2i", 0.2348, 0.3668, 0.043], ["N", "2i", 0.2679, 0.4843, 0.1927], ["N", "2i", 0.2995, 0.8001, 0.1887], ["S", "2i", 0.4499, 0.8394, 0.3011]], "relaxed_in": "r²SCAN+rVV10", "starting_structure": "a measured one from the Crystallography Open Database"}, "values": {"filled_shells": {"C 2p": {"electrons_per_atom": 2.8, "centre_eV": -5.07, "lower_mark_eV": -9.5, "upper_mark_eV": -1.3}, "H 1s": {"electrons_per_atom": 0.7, "centre_eV": -5.7, "lower_mark_eV": -9.6, "upper_mark_eV": -3.1}, "O 2p": {"electrons_per_atom": 4.8, "centre_eV": -4.39, "lower_mark_eV": -7.8, "upper_mark_eV": -2.8}, "N 2p": {"electrons_per_atom": 3.1, "centre_eV": -5.01, "lower_mark_eV": -10.5, "upper_mark_eV": -1.2}, "S 3p": {"electrons_per_atom": 1.5, "centre_eV": -7.99, "lower_mark_eV": -10.5, "upper_mark_eV": -4.8}}, "shares_within_0.3_eV_of_the_valence_band_top_percent": {"C 2p": 76, "N 2p": 21, "O 2p": 1, "H 1s": 1, "the rest": 2}, "shares_within_0.3_eV_of_the_conduction_band_bottom_percent": {"C 2p": 67, "N 2p": 22, "O 2p": 2, "S 3p": 2, "H 1s": 2, "the rest": 5}, "shares_of_the_highest_filled_state_percent": {"C 2p": 72, "N 2p": 25, "O 2p": 1, "the rest": 2}, "shares_of_the_lowest_empty_state_percent": {"C 2p": 68, "N 2p": 23, "S 3p": 2, "O 2p": 2, "H 1s": 1, "the rest": 5}}, "ground_state": {"method": "r²SCAN+rVV10", "program": "our DFT code", "energy_above_hull_meV_per_atom": 274, "magnetic_order": "none"}, "notes_on_the_results": {"notes": ["What a shell has below the lowest energy that is counted, as in the 2s bands of N, O and F, is left out, so its count can be short. That limit may run through a band here, so the marks and centres of N 2p and S 3p may depend on it.", "The remaining notes are on the crystal's structure and ground state.", "Its volume ends 7% smaller and its cell's a ends 6% shorter than in the measured structure from which it began. The calculation leaves out thermal and zero-point expansion."]}, "run_times": {"this_property": ["Our DFT code, r²SCAN+rVV10 single point with density of states (74 atoms, 48 k-points, 288-point k-mesh for the density of states): 2.6 min on 16 vCPUs (AMD EPYC)."]}}